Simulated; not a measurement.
{"formula": "Mg4Ag2Ga", "space_group": "R-3m", "property": "plasma frequency and Fermi velocity", "method": {"name": "r²SCAN", "program": "The DFT code and BoltzTraP2 26.3.1", "known_error": "In our tests on 28 metals, its plasma frequencies missed the measured ones by 13% in the median and were mostly too high, most of all in the magnets Fe and FeSn, at 1.7 and 2.6 times the measured."}, "notes": ["BoltzTraP2 interpolated the bands from 396 irreducible k-points. The sums over the Fermi surface are at 300 K, without spin–orbit coupling. The plasma frequency is Drude's, unscreened. All electrons are taken to have one mean free path λ, which isn't calculated. Correlations that make electrons heavier are left out."], "structure": {"cell": {"a": 4.625, "c": 22.706}, "sites": [["Mg", "6c", 0, 0, 0.1288], ["Mg", "6c", 0, 0, 0.3799], ["Ag", "6c", 0, 0, 0.2512], ["Ga", "3a", 0, 0, 0]], "relaxed_in": "r²SCAN", "starting_structure": "a calculated one from the Alexandria database"}, "values": {"plasma_frequency_eV": 6.54, "rms_fermi_velocity_1e5_m_per_s": 10.0, "resistivity_times_mean_free_path_1e-16_ohm_m2": 12.0, "lowest_plasma_frequency_eV": 6.06, "highest_plasma_frequency_eV": 6.77, "resistivity_times_mean_free_path_along_best_axis_1e-16_ohm_m2": 11.3, "resistivity_times_mean_free_path_along_worst_axis_1e-16_ohm_m2": 13.8}, "ground_state": {"method": "r²SCAN", "program": "dft", "energy_above_hull_meV_per_atom": 81, "magnetic_order": "none"}, "notes_on_the_results": {"notes": ["The plasma frequency is 6.77 eV in the ab plane and 6.06 along c, with a root mean square of 6.54. On their own k-mesh, these sums have 0.33 states per eV and atom at the Fermi level.", "The resistivity times λ is 11.3 × 10⁻¹⁶ Ω m² in the ab plane and 13.8 along c, with a harmonic mean of 12.0."]}, "run_times": {"this_property": ["r²SCAN single point with band energies, 2 runs (7 atoms, 392 k-points): 22 s (bands at 58 k-points) and 32 s (bands at 144 k-points) on 4 vCPUs (Intel Xeon).", "r²SCAN single point with band energies, 3 runs (7 atoms, 392 k-points): from 5 s (bands at 396 k-points) to 8 s (bands at 320 k-points) on 16 vCPUs (AMD EPYC), summing to 20 s.", "BoltzTraP2, band interpolation and Boltzmann transport, 3 runs (7 atoms, 6 bands): from 13 s (144 irreducible k-points) to 20 s (396 irreducible k-points) on 4 vCPUs (AMD EPYC), summing to 50 s.", "Together these used 12 vCPU-minutes."]}}